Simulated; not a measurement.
{"formula": "Ra2LaCu2CoO7", "space_group": "Pmmm", "property": "magnetocrystalline anisotropy and orbital moments", "method": {"name": "r²SCAN with spin–orbit coupling, by second variation with a local stand-in for r²SCAN's exchange–correlation kernel in the spins' response", "program": "dft", "known_error": "On insulators with first-row d³ or high-spin d⁵ ions in our tests, it missed the measured anisotropy by up to 0.35 meV per magnetic atom."}, "notes": ["The finest k-mesh has 1,080 points, with 205 empty bands and a smearing of 0.1 eV.", "In the calculated order, spins are opposed in all of the Cu–Cu pairs at 3.52 Å and in all of the Co–Co pairs at 3.94 Å. The real crystal's pattern can be another.", "An element's sites are numbered as they come in the structure.", "The remaining notes are on the crystal's structure and ground state.", "Nearly all the compounds of Ra from which the hull is built are copies of like elements' compounds, so a missing competing phase is likelier than usual.", "In our tests on ten oxides and oxychlorides of divalent Cu, the gap in r²SCAN with a U missed measured ones by 0.4 eV on average, and was from 1.0 too narrow to 0.4 too wide.", "r²SCAN+U can choose the wrong magnetic order, or give one to a crystal that really has none.", "Where Cu is beyond divalent, the gap and the moments can be false: r²SCAN with a U gave both to LaCuO₃, whose films are paramagnetic metals (Wang et al., arXiv:2504.07369, 2025)."], "caution": "Some of these results are doubtful; see the notes after them.", "structure": {"cell": {"a": 3.965, "b": 3.936, "c": 12.092}, "sites": [["Ra", "2q", 0, 0, 0.3168], ["La", "1a", 0, 0, 0], ["Cu", "2t", 0.5, 0.5, 0.1457], ["Co", "1h", 0.5, 0.5, 0.5], ["O", "1d", 0.5, 0, 0.5], ["O", "2r", 0, 0.5, 0.1305], ["O", "2s", 0.5, 0, 0.1285], ["O", "2t", 0.5, 0.5, 0.3519]], "relaxed_in": "r²SCAN+U (U = 3 eV on Cu and 2.3 eV on Co)", "starting_structure": "a guess, made by putting other elements into another crystal's structure, with its cell estimated from like compounds, by learned potentials and a fit to DFT's volumes"}, "values": {"anisotropy_constant_MJ_per_m3": null}, "ground_state": {"method": "r²SCAN+U", "program": "dft", "energy_above_hull_meV_per_atom": 29, "magnetic_order": "antiferromagnetic"}, "notes_on_the_results": {"notes": ["None of the figures below is given as a value, since r²SCAN loses the gap that the crystal has in its ground state.", "Spin–orbit coupling is added to the collinear state by second variation. In r²SCAN the spin moments within atomic spheres are Cu ±0.48, Co ±1.63, O4 ±0.16 μB. This calculation leaves out the U, so its moments and gap differ from the ground state's. The magnetic atoms are taken to be those of Cu and Co.", "The easiest direction comes out as b. Spins along c cost 0.260 meV per magnetic atom more, and along a, the hardest, 0.355. The barrier between the first two is K = 0.66 MJ/m³, to within about 0.33 from the k-points and their smearing. The order has less symmetry than the crystal, and these directions are for one of its domains.", "Orbital moments within atomic spheres, in second variation, with the spins along b and then along c, and positive where parallel to the atom's spin: Cu 0.021 and 0.067; Co 0.102 and 0.084; O4 0.002 and −0.005 μB."]}, "run_times": {"this_property": ["r²SCAN single point with force-theorem magnetic anisotropy, stopped by an error (26 atoms, 48 k-points, spin-polarised): 2.4 min on 16 vCPUs (Intel Xeon).", "r²SCAN single point with force-theorem magnetic anisotropy, 3 runs (26 atoms, spin-polarised): from 3.9 min (135 k-points) to 24 min (135 k-points, 1,080-point k-mesh for the non-self-consistent bands) on 16 vCPUs (Intel Xeon), summing to 33 min.", "pymatgen, Ewald sums of magnetic dipoles: 1 s on 4 vCPUs (AMD EPYC).", "Together these used 9.5 vCPU-hours."]}}